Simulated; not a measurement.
{"formula": "Ti6ZnIn", "space_group": "Pm-3", "property": "Bader charges", "method": {"name": "r²SCAN, with Bader's analysis of the density", "program": "our DFT code", "known_error": "In our tests on over 100 crystals, our DFT code's and VASP's mean charges of an element differed by 0.01 e in the median, and by about 0.3 e at most, in perchlorates, where our DFT code's match a calculation with all the electrons."}, "notes": ["A Bader charge is not an oxidation state: in a salt it's usually smaller, and in an alloy it also counts how the atoms share the space.", "Our own script averages the atoms' charges, and gives any maximum of the density on a bond between two like atoms of a non-metal or metalloid to those atoms.", "Electrons between the atoms, as in an electride, count as an atom's unless the density has a maximum there."], "caution": "The crystal's structure or ground state is in some doubt; see the notes after the results.", "values": {"mean_charges_e": {"Ti": 0.57, "Zn": -1.64, "In": -1.75}, "mean_basin_volumes_Å3": {"Ti": 14.5, "Zn": 22.6, "In": 26.6}}, "structure": {"cell": {"a": 5.148}, "sites": [["Ti", "6f", 0.2447, 0, 0.5], ["Zn", "1a", 0, 0, 0], ["In", "1b", 0.5, 0.5, 0.5]], "relaxed_in": "r²SCAN", "starting_structure": "a calculated one from the Open Quantum Materials Database"}, "ground_state": {"method": "r²SCAN", "program": "our DFT code", "energy_above_hull_meV_per_atom": 28, "magnetic_order": "antiferromagnetic"}, "notes_on_the_results": {"notes": ["The remaining notes are on the crystal's structure and ground state.", "Only some starts reach its moments, and DFT often gives such a metal moments that the real one lacks, so this one's may not be real.", "In its magnetic order, a distortion strains the crystal by up to 0.2%, which is averaged out in the structure that is given."]}, "run_times": {"this_property": ["Our DFT code, r²SCAN single point with Bader charges (16 atoms, 432 k-points, spin-polarised): 72 s on 16 vCPUs (AMD EPYC)."]}}